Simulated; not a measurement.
{"compound": "Ru(C6H4F3S)(C5H5)", "formula": "C11H9F3RuS", "g_per_mol": 331.3, "ligands_with_charges_guessed_from_their_bond_lengths": {"C6H4F3S": "bound by 5 C", "C5H5": "c1cc[cH-]c1, bound by 5 C"}, "crystal": "The start is a measured structure (at 183 K, Hess et al., 2014, doi:10.1021/ic403169z; COD 4337887). As it's used here, it's in P-1 and is made of molecules, with 2 C11H9F3RuS in a primitive cell.", "method": "Plane-wave PAW DFT in VASP 6.6.1, at 520 eV, without spin–orbit coupling. rev-vdW-DF2 relaxed the crystal, with its cell and in its starting symmetry unless a mode at Γ proved clearly unstable, and the free molecule. r²SCAN-D4, r²SCAN+rVV10 and, in all but the dearest crystals, PBE0-D4 are single points on those structures. The compound is taken to stay this crystal and to evaporate whole: melting, other crystal forms, the loss of a ligand and decomposition weren't calculated, so a value doesn't show that it can be sublimed. Each molecule is in a cube that keeps it over 9 Å from its images, with a dipole correction. The crystal's k-mesh is 3×2×2 for its energies, in a primitive cell of 5.6×10.0×10.0 Å. PBE0's exact exchange is cut off at 7 Å in both phases. No larger or smaller molecule was tried in the vapour. Every method shares rev-vdW-DF2's harmonic vibrations. The crystal has no thermal expansion or disorder, which overstates the entropy of sublimation and the pressure. The gas is ideal, with one conformer and any mirror image. Above its melting point the real pressure is the liquid's, which is lower. The vibrations come from finite differences, of 0.015 Å in the gas and 0.015 Å in the crystal, in a cell of 150 atoms at one k-point, with Phonopy and no dipole–dipole correction. Imaginary modes count as real, and none as under 8 cm⁻¹. By our own approximation, each group that can turn has a weak further spring, so that its entropy tends to a free rotor's and doesn't grow without limit.", "known_errors": ["In a check against measurements, rev-vdW-DF2 met our marks for enthalpies and temperatures, but missed our mark for changes between like compounds. They're mostly halides, carbonyls, cyclopentadienyls and β-diketonates, with no amide or alkoxide. Some vibrations, single points and gases' shapes were redone after its first scores.", "On 69 measured crystals the enthalpy's mean error was 13% in rev-vdW-DF2, 13% in r²SCAN-D4, 19% in r²SCAN+rVV10 and 11% in PBE0-D4, with biases of +8%, +3%, +17% and +3%. Part of that is the measurements', as two of one compound differ by 13% on average, in the 39 that have several. In rev-vdW-DF2 the change between 92 like pairs was off by 14 kJ/mol (81% of its mean size), with the right sign in 40 of the 53 changes of 10 kJ/mol or more.", "On 29, the kelvins at which a measured pressure is reached were off by 8%, 12%, 8% and 12%, in that order of methods, and the pressures by a mean 1.0, 1.6, 1.0 and 1.7 powers of ten. For the 16 metal-organics, hypothetical packings included, log10 of the calculated pressure over the measured one averaged +1.2, +1.9, +0.1 and +2.4, and 9 M(acac)3's entropies of sublimation were 12 to 20% too high, which r²SCAN+rVV10's high enthalpies offset.", "Hypothetical packings were off by 24% in 25 enthalpies and 15% in 6 temperatures, in rev-vdW-DF2. The worst temperature, ZrBr4's, was off by -44%.", "A second DFT program, our DFT code, repeated 44 early crystals' static energies on the same structures. It differed by a mean 1.5% in r²SCAN+rVV10, but was always lower in rev-vdW-DF2: by 4 to 7% for compounds with carbon, and by up to 18% for halides.", "In small crystals, 680 eV (six tested) or finer grids (five) moved the static energies by 0.6% at most. Another 3 Å on the least vacuum and the mesh's least repeat (eleven) moved them by up to 0.3%, or 2% in SbI3. A larger cell for the vibrations moved six crystals' entropies by up to 1.6%, and their lowest optical modes by up to 7%, but in 39 whose first cell had forces of over 0.04 eV/Å it moved the entropy by up to 6%, and in 17 of those a low mode by 10 to 58%. ", "For a random 30 early molecules of over 35 atoms, a longer search of the gas's shapes, from another seed, gained at most 0.6 kJ/mol (0.3% of the static energy). "], "spin": {"net_unpaired_electrons": "0", "about": "No other spin of the crystal's own molecule was calculated."}, "sublimation": [{"change": "Ru(C6H4F3S)(C5H5), crystal → Ru(C6H4F3S)(C5H5), gas", "static_energy_kJ_per_mol": {"rev-vdW-DF2": 96.3, "r²SCAN-D4": 87.8, "r²SCAN+rVV10": 103.6, "PBE0-D4": 86.8, "range": "16.8 kJ/mol, 18% of their mean size"}, "enthalpy_at_298_K_kJ_per_mol": {"rev-vdW-DF2": 90.5, "r²SCAN-D4": 82.0, "r²SCAN+rVV10": 97.9, "PBE0-D4": 81.0, "range": "16.9 kJ/mol, 19% of their mean size"}, "entropy_at_298_K_and_1_bar_J_per_mol_K": 210, "zero_point_change_kJ_per_mol": -3.2}], "vapour_pressure_over_the_crystal": {"°C": [25, 75, 125], "log10_Pa": {"r²SCAN-D4": [1.6, 3.7, 5.2], "r²SCAN+rVV10": [-1.2, 1.3, 3.1], "PBE0-D4": [1.8, 3.8, 5.3]}, "K_at_which_it_is_133_Pa_(1_Torr)": {"rev-vdW-DF2": 341, "r²SCAN-D4": 309, "r²SCAN+rVV10": 369, "PBE0-D4": 305, "range": "64 K, 19% of their mean size"}}, "parts_of_the_first_static_energy_kJ_per_mol": {"parting_the_rigid_molecules_in_rev-vdW-DF2": 97.4, "their_relaxing_in_the_gas_in_rev-vdW-DF2": -1.1, "the_D4_term_of_r²SCAN-D4": 55.3, "the_D4_term_of_PBE0-D4": 93.0}, "in_rev-vdW-DF2": {"mean_bonds_Å": {"measured": {"Ru–C": 2.177}, "relaxed_crystal": {"Ru–C": 2.186}, "gas": {"Ru–C": 2.182}}, "crystal": {"density_g_per_cm3": 2.012, "short_contacts_between_molecules_Å": {"C···H": 2.7, "H···H": 2.21, "F···H": 2.48, "Ru···C": 4.14}, "lowest_optical_modes_at_Γ_cm-1": "26 27 42 42 46 50 56 57 60 60 71 78", "space_group": "P-1", "hall_symbol": "-P 1", "cell_Å_and_degrees": [5.647, 9.953, 10.041, 86.84, 85.417, 76.604], "fractional_sites": "Ru 0.5731 0.2901 0.6929; S 0.7697 0.9908 0.8686; F 0.8790 0.7310 0.9408; F 0.8920 0.7659 0.7218; F 0.5398 0.7895 0.8361; C 0.7681 0.8131 0.8394; C 0.6704 0.4899 0.6540; C 0.4209 0.5128 0.7067; C 0.8209 0.4118 0.7531; C 0.4173 0.4490 0.8382; C 0.6640 0.3865 0.8667; C 0.5982 0.1717 0.5108; C 0.3581 0.1870 0.5759; C 0.7707 0.0995 0.6018; C 0.3791 0.1240 0.7076; C 0.6360 0.0692 0.7235; H 0.7324 0.5275 0.5565; H 0.2625 0.5702 0.6566; H 0.0190 0.3777 0.7436; H 0.2563 0.4486 0.9051; H 0.7209 0.3294 0.9587; H 0.6404 0.2073 0.4091; H 0.1882 0.2373 0.5320; H 0.9679 0.0701 0.5845; H 0.2310 0.1150 0.7815"}, "gas": {"Ru(C6H4F3S)(C5H5)": {"search": "The learned potential OrbMol-v2 relaxed 24 shaken starts, with any groups turned, and no other isomer tried. DFT relaxed the shape that it has in the crystal's start, and the potential's lowest. The first ended lower, by 2.1 kJ/mol. One ring was then turned halfway to its next atom and it was relaxed again, which gained under 0.3 kJ/mol, if anything.", "ligand_atoms_at_bonding_distance": "Ru has 10 C", "dipole_D": 3.92, "symmetry_within_0.3_Å": {"symmetry_number": 1}, "lowest_modes_cm-1": "23 29 46 49 100 147 179 243 271 322 328 379", "structure_Å": "Ru 1.019 0.390 -0.848; S -0.847 -0.797 1.728; F -2.847 -1.481 3.219; F -3.277 -1.688 1.068; F -3.272 0.293 1.984; C -2.639 -0.916 1.996; C 2.888 0.100 -1.941; C 2.891 1.402 -1.339; C 2.804 -0.874 -0.891; C 2.810 1.233 0.083; C 2.756 -0.173 0.359; C -0.728 0.211 -2.163; C -0.725 1.514 -1.560; C -0.802 -0.768 -1.122; C -0.796 1.356 -0.140; C -0.844 -0.061 0.136; H 2.948 -0.112 -3.006; H 2.954 2.351 -1.867; H 2.787 -1.954 -1.019; H 2.798 2.030 0.823; H 2.689 -0.628 1.344; H -0.688 0.004 -3.230; H -0.681 2.461 -2.094; H -0.844 -1.848 -1.237; H -0.833 2.143 0.608"}}}, "run_times": ["r²SCAN single point on a molecule, to choose its spin, in VASP (25 atoms): 59 s on 16 vCPUs (AMD EPYC).", "rev-vdW-DF2 relaxation of a crystal and its cell in VASP (50 atoms): 945 s on 16 vCPUs (AMD EPYC).", "rev-vdW-DF2 force constants of a crystal by finite differences in VASP, 2 runs (150 atoms): 5,831 to 6,435 s each on 16 vCPUs (AMD EPYC, Intel Xeon).", "phonons and free energies from the force constants, in Phonopy (50 atoms): 3 s on 4 vCPUs (AMD EPYC).", "single points on a crystal, up to r²SCAN+rVV10, in VASP (50 atoms): 229 s on 16 vCPUs (Intel Xeon).", "single points on a crystal, up to PBE0, in VASP (50 atoms): 2,546 s on 16 vCPUs (AMD EPYC).", "rev-vdW-DF2 single point on a molecule in its crystal's shape, in VASP (25 atoms): 87 s on 16 vCPUs (AMD EPYC).", "a search of a molecule's shapes, with the learned potential OrbMol-v2 (25 atoms): 45 s on 8 vCPUs (Intel Xeon).", "rev-vdW-DF2 relaxation of a molecule in VASP, 3 runs (25 atoms): 521 to 936 s each on 16 vCPUs (AMD EPYC, Intel Xeon).", "rev-vdW-DF2 force constants of a molecule by finite differences in VASP, 2 runs (25 atoms): 1,603 to 2,119 s each on 16 vCPUs (AMD EPYC).", "single points on a molecule, up to r²SCAN+rVV10, in VASP (25 atoms): 208 s on 16 vCPUs (AMD EPYC).", "single points on a molecule, up to PBE0, in VASP (25 atoms): 217 s on 16 vCPUs (AMD EPYC)."]}